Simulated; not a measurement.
{"formula": "Sr3SnO", "space_group": "Pm-3m", "property": "phonon spectrum", "method": {"name": "harmonic phonons by finite displacements in r²SCAN+rVV10", "program": "The DFT code for the forces and phonopy 4.13 for the interpolation, with our own scripts for the force constants and sums", "known_error": "In our tests on crystals that r²SCAN makes metals without moments, the entropy at 298 K was typically 2% from the measured one and at worst 13% too low (13 crystals), the highest optical frequency at Γ, without any longitudinal shift, typically 4% and at worst 14% (14), and the zone's boundary wasn't tested."}, "notes": ["The force constants are from frozen waves at 6 distinct wavevectors, on a superlattice that is at least 17 Å across.", "The electrons are smeared by 0.15 eV, which weakens any anomaly that comes from the Fermi surface.", "The sums over the modes are given whether or not the crystal survives to each temperature, and leave out anharmonicity, thermal expansion and the electrons' part.", "The k-points can move a metal's low modes far: in our tests a denser mesh raised one by half in one metal, and made a large imaginary one real in another.", "An instability that the Fermi surface causes between the calculated wavevectors could be missed, as could a weak one to a uniform strain.", "The Debye temperature is that of a Debye spectrum with the same mean frequency, and can lie far from the usual one, which rests on the sound waves.", "The dispersion's lines are in the reciprocal axes of the conventional cell, and run from Γ up to the wave that doubles the primitive cell. A point with * is interpolated, which is least sure for the lowest branches, and can make a real mode imaginary.", "The values leave out spin–orbit coupling."], "caution": "Some of these results are doubtful; see the notes after them.", "values": {"has_imaginary_modes": false, "highest_frequency_cm-1": 361, "optical_frequencies_at_gamma_cm-1": [87, 87, 87, 91, 91, 91, 164, 164, 164, 259, 259, 259], "frequencies_at_zone_boundary_cm-1": {"R": [32, 32, 32, 92, 92, 92, 106, 106, 142, 142, 142, 221, 336, 336, 336], "M": [38, 85, 89, 89, 99, 99, 105, 105, 106, 134, 154, 198, 260, 328, 328], "X": [69, 69, 77, 77, 92, 101, 106, 106, 123, 152, 152, 161, 263, 263, 361]}, "dispersion_cm-1": {"(ζ, 0, 0)": {"ζ = 0": [0, 0, 0, 87, 87, 87, 91, 91, 91, 164, 164, 164, 259, 259, 259], "ζ = 1/8*": [24, 24, 36, 88, 88, 88, 93, 93, 100, 163, 163, 164, 259, 259, 278], "ζ = 1/4*": [44, 44, 68, 86, 86, 90, 98, 98, 115, 159, 159, 163, 261, 261, 318], "ζ = 3/8*": [60, 60, 82, 82, 91, 91, 104, 104, 122, 154, 154, 161, 263, 263, 350], "ζ = 1/2": [69, 69, 77, 77, 92, 101, 106, 106, 123, 152, 152, 161, 263, 263, 361]}, "(ζ, ζ, 0)": {"ζ = 0": [0, 0, 0, 87, 87, 87, 91, 91, 91, 164, 164, 164, 259, 259, 259], "ζ = 1/8*": [30, 33, 51, 85, 89, 92, 93, 94, 107, 158, 161, 167, 260, 271, 284], "ζ = 1/4": [51, 60, 78, 84, 93, 94, 98, 99, 131, 141, 153, 177, 261, 296, 322], "ζ = 3/8*": [49, 80, 81, 92, 94, 97, 100, 101, 121, 142, 148, 191, 261, 319, 331], "ζ = 1/2": [38, 85, 89, 89, 99, 99, 105, 105, 106, 134, 154, 198, 260, 328, 328]}, "(ζ, ζ, ζ)": {"ζ = 0": [0, 0, 0, 87, 87, 87, 91, 91, 91, 164, 164, 164, 259, 259, 259], "ζ = 1/8*": [37, 37, 61, 82, 90, 90, 99, 99, 109, 156, 156, 171, 271, 271, 289], "ζ = 1/4*": [55, 55, 67, 91, 91, 94, 115, 115, 126, 137, 137, 189, 298, 298, 317], "ζ = 3/8*": [46, 47, 47, 91, 91, 95, 112, 112, 136, 136, 139, 211, 325, 325, 326], "ζ = 1/2": [32, 32, 32, 92, 92, 92, 106, 106, 142, 142, 142, 221, 336, 336, 336]}}, "density_of_states": {"bin_width_cm-1": 20, "percent_of_modes": [0, 1, 8, 10, 23, 11, 11, 8, 3, 3, 1, 0, 0, 6, 2, 4, 6, 1]}, "mean_frequency_cm-1": 145, "mean_frequency_by_element_cm-1": {"Sr": 113, "Sn": 90, "O": 297}, "debye_temperature_of_the_mean_frequency_K": 278, "widest_gap_cm-1": 38, "branch_groups": [{"branches": 12, "range_cm-1": [0, 221], "kinetic_energy_percent": {"Sr": 74, "Sn": 25}}, {"branches": 3, "range_cm-1": [259, 361], "kinetic_energy_percent": {"O": 97}}], "zero_point_energy_meV_per_atom": 27.0, "vibrational_free_energy_meV_per_atom": {"50 K": 26, "100 K": 21, "200 K": -3, "298 K": -38, "600 K": -188, "1000 K": -446}, "vibrational_entropy_J_per_K_mol_atoms": {"50 K": 5.6, "100 K": 15.3, "200 K": 29.3, "298 K": 38.5, "600 K": 55.5, "1000 K": 68.1}, "isochoric_heat_capacity_J_per_K_mol_atoms": {"50 K": 10.2, "100 K": 17.6, "200 K": 22.3, "298 K": 23.7, "600 K": 24.6, "1000 K": 24.8}, "isochoric_specific_heat_at_298_K_J_per_g_K": 0.298, "mean_on_site_force_constant_N_per_m": {"Sr": 76, "Sn": 60, "O": 85}, "rms_displacement_along_one_axis_at_298_K_Å": {"Sr": 0.107, "Sn": 0.095, "O": 0.09}, "rms_displacement_along_one_axis_at_0_K_Å": {"Sr": 0.045, "Sn": 0.041, "O": 0.061}}, "structure": {"cell": {"a": 5.122}, "sites": [["Sr", "3c", 0, 0.5, 0.5], ["Sn", "1a", 0, 0, 0], ["O", "1b", 0.5, 0.5, 0.5]], "relaxed_in": "r²SCAN+rVV10", "starting_structure": "a calculated one from the Materials Project"}, "ground_state": {"method": "r²SCAN+rVV10", "program": "dft", "energy_above_hull_meV_per_atom": 0, "magnetic_order": "none"}, "notes_on_the_results": {"notes": ["The zone's boundary is listed only where a wave doubles the cell. The softest mode there has 100% of its kinetic energy on Sr. Sr moves furthest.", "It's calculated as a metal, without LO–TO splitting, so if the real crystal has a gap, the top of each band of modes may be too low.", "The remaining notes are on the crystal's structure and ground state.", "The ground state's bands, in r²SCAN+rVV10, touch or overlap only slightly, and that functional can close a real gap."]}, "run_times": {"this_property": ["r²SCAN+rVV10 single point (5 atoms, 864 k-points): 15 s on 4 vCPUs (AMD EPYC).", "r²SCAN+rVV10 single point, 15 runs: from 24 s (5 atoms, 864 k-points) to 2.2 min (20 atoms, 216 k-points) on 16 vCPUs, summing to 19 min.", "phonopy, phonon spectrum and thermal properties from given force constants (5 atoms): 1 s on 4 vCPUs (Intel Xeon).", "phonopy, phonon density of states from given force constants (5 atoms): 1 s on 4 vCPUs (Intel Xeon).", "phonopy, phonon dispersion from given force constants (5 atoms): 1 s on 4 vCPUs (Intel Xeon).", "Together these used 5.0 vCPU-hours."]}}